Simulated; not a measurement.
{"formula": "BaAlV2O8", "space_group": "P-3m1", "property": "electric field gradients and quadrupole couplings", "method": {"name": "r²SCAN", "program": "dft", "known_error": "In our tests on 74 crystals, none a known magnet or with a U, 83 quadrupole couplings lay typically 10% from the measured ones, but small ones can be far off, and in four salts with nearly degenerate d orbitals Fe's Mössbauer splittings were mostly 1.6 to 3 times too large."}, "notes": ["The gradients are for atoms at rest. Vzz is the tensor's principal value of largest size. A coupling is the size of eQVzz/h, for the isotope's tabulated quadrupole moment Q (Stone, IAEA, INDC(NDS)-0833, 2021). A site's number counts its element's sites in the structure's order.", "The gradients are those of the magnetic state, whose order, uneven filling of the orbitals or slight distortion can give a site a gradient or an asymmetry that the structure's symmetry forbids. Where it makes a site's atoms differ, the largest is given. An NQR line leaves out the hyperfine field of that order, which would split it.", "The remaining notes are on the crystal's structure and ground state.", "r²SCAN can give a metal moments that are too large, or that the real one lacks, and can choose the wrong order."], "caution": "Some of these results are doubtful; see the notes after them.", "structure": {"cell": {"a": 5.41, "c": 7.103}, "sites": [["Ba", "1a", 0, 0, 0], ["Al", "1b", 0, 0, 0.5], ["V", "2d", "1/3", "2/3", 0.2674], ["O", "2d", "1/3", "2/3", 0.0333], ["O", "6i", 0.1588, 0.8412, 0.3407]], "relaxed_in": "r²SCAN", "starting_structure": "a calculated one from the Alexandria database"}, "values": {"sites": {"Ba": {"Vzz_1e21_V_per_m2": -14.2, "asymmetry": 0.0, "isotope": "137Ba", "quadrupole_coupling_size_MHz": 80.9, "highest_NQR_line_MHz": 40.4}, "Al": {"Vzz_1e21_V_per_m2": -0.29, "asymmetry": 0.0, "Vzz_axis": "along c", "isotope": "27Al", "quadrupole_coupling_size_MHz": 1.01, "highest_NQR_line_MHz": 0.304}, "V": {"Vzz_1e21_V_per_m2": 0.6, "asymmetry": 0.0, "isotope": "51V", "quadrupole_coupling_size_MHz": 0.75, "highest_NQR_line_MHz": 0.161}, "O1": {"Vzz_1e21_V_per_m2": -0.32, "asymmetry": 0.0, "isotope": "17O", "quadrupole_coupling_size_MHz": 0.2, "highest_NQR_line_MHz": 0.06}, "O2": {"Vzz_1e21_V_per_m2": -2.62, "asymmetry": 0.11, "isotope": "17O", "quadrupole_coupling_size_MHz": 1.62, "highest_NQR_line_MHz": 0.486}}}, "ground_state": {"method": "r²SCAN", "program": "dft", "energy_above_hull_meV_per_atom": 92, "magnetic_order": "ferromagnetic", "kind_of_order_is_decided_in_this_method": false}, "notes_on_the_results": {"notes": ["By Löwdin's projections, Al's p orbital along the axis of Vzz holds 0.45 electrons, and the two across it 0.42 each on average. These counts move charge from anions to cations, so they compare only between sites with like neighbours, and to about 0.03 electron. In our tests an imbalance of under 0.2 electron followed the gradient poorly.", "At Ba, V, O1 and O2, a coarser mesh of k-points may change the gradient by up to a quarter, or by 0.04 × 10²¹ V/m² where it is small.", "The remaining notes are on the crystal's structure and ground state.", "The magnetic order is undecided, since a rougher run with opposed spins, which are slight within the atomic spheres, ended near or below parallel spins and wasn't followed up.", "The ground state's Fermi level lies about 0.5 eV below a gap of about 3.4 eV, with 1 hole between them for every 12 atoms. The crystal's carriers and moments are those of holes in its anions' p bands. A functional without exact exchange spreads such holes too far, and so can a hybrid on the same symmetric structure. A real crystal would probably trap them, on single anions or in bonds between two, and not be a magnetic metal."]}, "run_times": {"this_property": ["r²SCAN single point with electric field gradients, 2 runs (12 atoms, spin-polarised): 20 s (486 k-points) and 31 s (1,152 k-points) on 16 vCPUs (AMD EPYC).", "r²SCAN single point (12 atoms, 486 k-points, spin-polarised): 21 s on 16 vCPUs (AMD EPYC).", "Together these used 19 vCPU-minutes."]}}